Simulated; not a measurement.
{"formula": "CuPtSbO6", "space_group": "P-31c", "property": "magnetic moments under pressure", "method": {"name": "r²SCAN, from cells of slightly less and more volume with the shape and atoms relaxed, at 0 K", "program": "dft", "known_error": "In our tests of r²SCAN on three strongly magnetic metals, the net moment's fall with pressure was within 12% of the measured one in two of them, but three times too small in YFe₂, and in 29 crystals whose d ln m/d ln V was 1 or more, another meta-GGA found no magnetic order in half, and typically differed by a factor of two in the rest."}, "notes": ["The values leave out spin–orbit coupling.", "The remaining notes are on the crystal's structure and ground state.", "r²SCAN binds monovalent Cu in oxides too weakly against divalent Cu and the metal, by about 0.1 eV for each Cu atom in our test against measurement. So it makes Cu₂O unstable against CuO and Cu, though the real one is stable.", "Without a U, r²SCAN can turn an insulating oxide or halide with moments into a metal.", "r²SCAN can give a metal moments that are too large, or that the real one lacks, and can choose the wrong order."], "caution": "Some of these results are doubtful; see the notes after them.", "values": {"log_moment_slope_with_log_volume": 0.05, "hydrostatic_bulk_modulus_GPa": 145}, "structure": {"cell": {"a": 5.138, "c": 8.596}, "sites": [["Cu", "2b", 0, 0, 0], ["Pt", "2c", "1/3", "2/3", 0.25], ["Sb", "2d", "2/3", "1/3", 0.25], ["O", "12i", 0.0007, 0.3444, 0.1264]], "relaxed_in": "r²SCAN", "starting_structure": "a calculated one from the Alexandria database"}, "ground_state": {"method": "r²SCAN", "program": "dft", "energy_above_hull_meV_per_atom": 106, "magnetic_order": "ferromagnetic"}, "notes_on_the_results": {"notes": ["With 2% less and more volume (steps of 0.02 in ln V), and the shape and atoms relaxed, in the same magnetic order, the pressure changes by +3.08 and −2.71 GPa, which is a bulk modulus of 145 GPa. Each 1% of volume changes a by 0.19% and c by 0.61%.", "The integral of the spin density's size, which is 0.24 μB per atom, changes by −0.10% when squeezed and by +0.10% when stretched, so d ln m/d ln V is 0.05. The net moment doesn't change.", "Its elastic constants didn't settle whether the structure is mechanically stable, and these results are for it with its symmetry kept.", "The remaining notes are on the crystal's structure and ground state.", "Spin–orbit coupling takes the ground state's density of states at the Fermi level from 0.29 to 0.36 per eV per atom."]}, "run_times": {"this_property": ["r²SCAN relaxation in a fixed cell, 9 runs (18 atoms, 432 k-points, spin-polarised): from 35 s (2 steps) to 2.0 min (4 steps) on 16 vCPUs, summing to 13 min."]}}